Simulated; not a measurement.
{"material": "In2Bi", "space_group": "P6_3/mmc (194)", "method": "Plane-wave PAW DFT in our DFT code, on a perfect, fully ordered crystal, which may really be disordered, or stable only at another pressure or temperature. The main method, r²SCAN, relaxed it at 0 K within its space group, and searched its primitive cell for a lower electronic or magnetic state. Its Fermi surface is in r²SCAN, PBEsol, LAK (the meta-GGA of Lebeda, Aschebrock and Kümmel), HSE06 and r²SCAN with spin–orbit coupling, all from that structure and any moments, with no further search. Spin–orbit coupling is left out unless it's named. The interpolated bands were cut into sheets at a row of energies, for a thermal mean at 295 K, and Chambers's formula was summed over the electrons' semiclassical orbits on them, without magnetic breakdown. Except in any section on phonons, the scattering isn't calculated. Every state is assumed to have either the same mean free path λ or the same relaxation time, whose size then cancels from the weak-field Hall coefficient. In r²SCAN, PBEsol, LAK, HSE06 and r²SCAN with spin–orbit coupling the sheets are the program's coarser ones, since the run with the usual ones failed. The Hall tensors for assumed scattering in r²SCAN, PBEsol, LAK, HSE06 and r²SCAN with spin–orbit coupling, at 295 K, and any bands' parts of them, come instead from further runs, in which our own code summed the weak-field limit of Chambers's formula over the sheets' triangles, with no orbits. Those sheets were cut at the usual accuracy, though in r²SCAN, PBEsol, LAK, HSE06 and r²SCAN with spin–orbit coupling without the program's optional refinement.", "definitions": "The Hall tensor R is that of E = (R B) × J, and is negative for electrons. Its mean is a third of its trace. The Hall density is 1/|eR|, from that mean, and counts the carriers only for a single round pocket. ρλ is the resistivity times an equal path, and its mean is that of the mean conductivity. The Hall mobility is the size of the mean R over the mean resistivity, so in an anisotropic metal it mixes directions. It's left out where the anisotropy is extreme, or puts it above the mobility for every choice of axes. The ballistic conductance is per area of the named plane. x lies along a, y in the plane of a and b, and z at right angles to both.", "tests": "Our tests, as shares of a Hall tensor's largest component (or of 0.5e-10 m³/C, if that is more), for assumed scattering: in the main method, finer meshes and sheets moved about 4,000 metals' tensors at 0 K by a median 0.3%, about one in 100 by over 10%, and the worst by 56%. Our own sum over the triangles stands in for the orbits where the usual sheets failed, where ρλ differs over tenfold between directions, or where the tensors at 0 and 295 K lie very far apart. In PBEsol, VASP with BoltzTraP2 repeated 131 cells of up to 8 atoms within a median 2.5% for equal paths and 5% for equal times, though a tenth were over about 20% off, and the worst 73%. The finer settings moved the mean transverse magnetoresistance at 100 T nm by a median 0.3% of itself and up to 20%, where it's over 0.001%. HSE06's k-mesh is twice as coarse as the others', and neither it nor the phonons' meshes were tested.", "lab_check": "Our Hall coefficients missed their lab check, which was fixed beforehand for equal paths. In 15 nonmagnetic compounds at room temperature, two of them silicides and none an aluminide, the main method's differed from the measured ones by a median 59%, with one sign wrong, and 5 of 14 elements' signs were wrong too. For equal times the compounds' differed by 57%, with no sign wrong. With the phonons' own scattering they differed by 39%, with no sign wrong, in the 14 that gave a value. Most of the measurements are of films or were read off figures, and three doubtful ones were left out. Other studies of three of our worst misses, which we looked for only afterwards, differ from those used by up to tenfold and lie nearer to ours, so these figures may overstate our errors up to twofold.", "series": ["The Bi–In system: Hall coefficients"], "doubts": ["Dispersion may matter to its structure, and was left out, so any weakly bound layers or chains may lie too far apart.", "Some of these results are doubtful; see the notes after them."], "with_the_phonons'_scattering": "Its phonons weren't calculated, so its stability is unchecked too.", "Hall_coefficient_at_295_K_for_assumed_scattering_1e-10_m3_C": {"r²SCAN": {"equal_mean_free_paths": {"field along a": -4.97, "field along c": -2.29, "mean": -4.08}, "equal_relaxation_times": {"field along a": -3.35, "field along c": 0.797, "mean": -1.97}}, "PBEsol": {"equal_mean_free_paths": {"field along a": -4.67, "field along c": -2.39, "mean": -3.91}, "equal_relaxation_times": {"field along a": -3.79, "field along c": 0.167, "mean": -2.47}}, "LAK": {"equal_mean_free_paths": {"field along a": -5.03, "field along c": -2.17, "mean": -4.08}, "equal_relaxation_times": {"field along a": -3.27, "field along c": 1.14, "mean": -1.8}}, "HSE06": {"equal_mean_free_paths": {"field along a": -4.91, "field along c": -2.26, "mean": -4.03}, "equal_relaxation_times": {"field along a": -3.39, "field along c": 0.703, "mean": -2.03}}, "r²SCAN with spin–orbit coupling": {"equal_mean_free_paths": {"field along a": -5.17, "field along c": -0.873, "mean": -3.74}, "equal_relaxation_times": {"field along a": -3.04, "field along c": 1.16, "mean": -1.64}}}, "its_mean_for_equal_paths": {"sign": "All 5 methods with a value have it negative, though they share that assumption.", "range_across_methods_1e-10_m3_C": 0.34, "as_percent_of_their_mean_size": 8.6}, "from_that_mean": {"r²SCAN": {"sign": "as of electrons", "Hall_density_1e22_per_cm3": 1.53, "Hall_density_per_atom": 0.443, "Hall_mobility_for_each_nm_of_path_cm2_V_s": 2.99}, "PBEsol": {"sign": "as of electrons", "Hall_density_1e22_per_cm3": 1.6, "Hall_density_per_atom": 0.463, "Hall_mobility_for_each_nm_of_path_cm2_V_s": 3.0}, "LAK": {"sign": "as of electrons", "Hall_density_1e22_per_cm3": 1.53, "Hall_density_per_atom": 0.443, "Hall_mobility_for_each_nm_of_path_cm2_V_s": 2.92}, "HSE06": {"sign": "as of electrons", "Hall_density_1e22_per_cm3": 1.55, "Hall_density_per_atom": 0.449, "Hall_mobility_for_each_nm_of_path_cm2_V_s": 2.98}, "r²SCAN with spin–orbit coupling": {"sign": "as of electrons", "Hall_density_1e22_per_cm3": 1.67, "Hall_density_per_atom": 0.483, "Hall_mobility_for_each_nm_of_path_cm2_V_s": 2.4}}, "by_band_in_r²SCAN_for_equal_paths": {"about": "The bands near the Fermi level, upwards in energy, but for those with next to no part. Two that a screw axis sticks together on a face of the zone count as one.", "bands": [{"percent_of_the_conductivity": 86.6, "part_of_the_mean_Hall_coefficient_1e-10_m3_C": -2.28}, {"percent_of_the_conductivity": 12.7, "part_of_the_mean_Hall_coefficient_1e-10_m3_C": -1.55}, {"percent_of_the_conductivity": 0.6, "part_of_the_mean_Hall_coefficient_1e-10_m3_C": -0.249}]}, "magnetoresistance": {"about": "The rise of the resistivity in a field, in % and to no finer than 0.001, for equal paths. It depends only on the field times the path. A mean is over fields and currents along x, y and z. These values have no lab check.", "transverse_mean": {"r²SCAN": {"100 T nm": 4.1, "1000 T nm": 74.0}, "PBEsol": {"100 T nm": 4.5, "1000 T nm": 81.0}, "LAK": {"100 T nm": 4.0, "1000 T nm": 71.0}, "HSE06": {"100 T nm": 4.2, "1000 T nm": 76.0}, "r²SCAN with spin–orbit coupling": {"100 T nm": 3.9, "1000 T nm": 79.0}}, "longitudinal_mean": {"r²SCAN": {"100 T nm": 1.5, "1000 T nm": 23.0}, "PBEsol": {"100 T nm": 1.8, "1000 T nm": 26.0}, "LAK": {"100 T nm": 1.4, "1000 T nm": 22.0}, "HSE06": {"100 T nm": 1.6, "1000 T nm": 24.0}, "r²SCAN with spin–orbit coupling": {"100 T nm": 1.2, "1000 T nm": 19.0}}, "in_r²SCAN_at_100_T_nm": {"field along x": {"current along x": 1.7, "current along y": 3.3, "current along z": 3.4}, "field along y": {"current along x": 3.3, "current along y": 1.7, "current along z": 3.4}, "field along z": {"current along x": 5.6, "current along y": 5.6, "current along z": 1.1}}}, "Fermi_surface": {"r²SCAN": {"rho_lambda_1e-16_ohm_m2": {"along a": 13.8, "along c": 13.3, "mean": 13.6}, "mean_speed_1e5_m_s": 10.9, "ballistic_conductance_1e15_S_m2": {"(0001)": 0.512, "(10-10)": 0.517, "(11-20)": 0.543, "(10-11)": 0.558}}, "PBEsol": {"rho_lambda_1e-16_ohm_m2": {"along a": 13.2, "along c": 12.7, "mean": 13.0}, "mean_speed_1e5_m_s": 10.3, "ballistic_conductance_1e15_S_m2": {"(0001)": 0.541, "(10-10)": 0.543, "(11-20)": 0.568, "(10-11)": 0.585}}, "LAK": {"rho_lambda_1e-16_ohm_m2": {"along a": 14.2, "along c": 13.4, "mean": 14.0}, "mean_speed_1e5_m_s": 11.0, "ballistic_conductance_1e15_S_m2": {"(0001)": 0.506, "(10-10)": 0.501, "(11-20)": 0.527, "(10-11)": 0.545}}, "HSE06": {"rho_lambda_1e-16_ohm_m2": {"along a": 13.6, "along c": 13.2, "mean": 13.5}, "mean_speed_1e5_m_s": 11.6, "ballistic_conductance_1e15_S_m2": {"(0001)": 0.52, "(10-10)": 0.524, "(11-20)": 0.55, "(10-11)": 0.564}}, "r²SCAN with spin–orbit coupling": {"rho_lambda_1e-16_ohm_m2": {"along a": 16.4, "along c": 14.1, "mean": 15.6}, "mean_speed_1e5_m_s": 9.15, "ballistic_conductance_1e15_S_m2": {"(0001)": 0.481, "(10-10)": 0.445, "(11-20)": 0.464, "(10-11)": 0.488}}}, "at_0_K": {"Hall_coefficient_1e-10_m3_C": {"r²SCAN": {"equal_mean_free_paths": {"field along a": -4.96, "field along c": -2.4, "mean": -4.11}, "equal_relaxation_times": {"field along a": -3.38, "field along c": 0.762, "mean": -2.0}}}, "largest_change_of_a_component_with_finer_meshes_and_sheets_in_r²SCAN": {"equal_mean_free_paths": {"1e-10_m3_C": 0.013, "percent_of_the_largest_component": 0.3}, "equal_relaxation_times": {"1e-10_m3_C": 0.011, "percent_of_the_largest_component": 0.3}}}, "copper_calculated_likewise": {"Hall_coefficient_at_295_K_1e-10_m3_C": {"with_the_phonons'_scattering": {"r²SCAN": -0.399, "PBEsol": -0.389, "RPBE": -0.477}, "equal_mean_free_paths": {"r²SCAN": -0.357, "PBEsol": -0.358, "LAK": -0.35, "HSE06": -0.375}, "equal_relaxation_times": {"r²SCAN": -0.452, "PBEsol": -0.453, "LAK": -0.444, "HSE06": -0.472}}, "transverse_magnetoresistance_at_100_T_nm_percent": {"r²SCAN": 0.027, "PBEsol": 0.027, "LAK": 0.027, "HSE06": 0.028}}, "structure_in_r²SCAN": {"conventional_cell": {"lengths_A": [5.5153, 5.5153, 6.5973], "angles_deg": [90.0, 90.0, 120.0]}, "primitive_vectors_A": [[5.5153, 0.0, 0.0], [-2.7576, 4.7764, 0.0], [0.0, 0.0, 6.5973]], "fractional_sites": [["In", 0.0, 0.0, 0.0], ["In", 0.0, 0.0, 0.5], ["In", 0.3333, 0.6667, 0.25], ["In", 0.6667, 0.3333, 0.75], ["Bi", 0.3333, 0.6667, 0.75], ["Bi", 0.6667, 0.3333, 0.25]]}, "notes_on_the_results": {"doubts": ["For a field along at least one axis, the Hall coefficient's sign depends on the scattering."]}, "run_times": ["r²SCAN relaxation of the crystal, with a search for lower electronic states, in our DFT code (6 atoms): 32 s on 32 vCPUs (AMD EPYC).", "r²SCAN Fermi sheets at 295 K, with their orbits in a magnetic field, in our DFT code, in which at least one calculation stopped for want of memory: 22 s on 16 vCPUs (AMD EPYC 9755).", "r²SCAN Fermi sheets at 295 K, with their orbits in a magnetic field, in our DFT code (6 atoms): 148 s on 16 vCPUs (Intel Xeon).", "r²SCAN Fermi sheets at 0 K, with their orbits in a magnetic field, in our DFT code, 2 runs (6 atoms): 46 to 98 s each on 16 vCPUs (AMD EPYC 9755, Intel Xeon).", "PBEsol Fermi sheets at 295 K, with their orbits in a magnetic field, in our DFT code, in which at least one calculation stopped for want of memory: 31 s on 16 vCPUs (Intel Xeon).", "PBEsol Fermi sheets at 295 K, with their orbits in a magnetic field, in our DFT code (6 atoms): 51 s on 16 vCPUs (AMD EPYC).", "LAK Fermi sheets at 295 K, with their orbits in a magnetic field, in our DFT code, in which at least one calculation stopped for want of memory: 28 s on 16 vCPUs (Intel Xeon).", "LAK Fermi sheets at 295 K, with their orbits in a magnetic field, in our DFT code (6 atoms): 49 s on 16 vCPUs (Intel Xeon).", "HSE06 Fermi sheets at 295 K, with their orbits in a magnetic field, in our DFT code, in which at least one calculation stopped for want of memory: 48 s on 16 vCPUs (AMD EPYC 9755).", "HSE06 Fermi sheets at 295 K, with their orbits in a magnetic field, in our DFT code (6 atoms): 81 s on 16 vCPUs (Intel Xeon).", "r²SCAN with spin–orbit coupling Fermi sheets at 295 K, with their orbits in a magnetic field, in our DFT code, in which at least one calculation stopped for want of memory: 150 s on 16 vCPUs (AMD EPYC 9755).", "r²SCAN with spin–orbit coupling Fermi sheets at 295 K, with their orbits in a magnetic field, in our DFT code (6 atoms): 74 s on 16 vCPUs (Intel Xeon).", "r²SCAN Fermi sheets at 295 K, for the sum over their triangles, in our DFT code (6 atoms): 26 s on 16 vCPUs (AMD EPYC).", "PBEsol Fermi sheets at 295 K, for the sum over their triangles, in our DFT code (6 atoms): 123 s on 16 vCPUs (Intel Xeon).", "LAK Fermi sheets at 295 K, for the sum over their triangles, in our DFT code (6 atoms): 35 s on 16 vCPUs (Intel Xeon).", "HSE06 Fermi sheets at 295 K, for the sum over their triangles, in our DFT code (6 atoms): 33 s on 16 vCPUs (AMD EPYC).", "r²SCAN with spin–orbit coupling Fermi sheets at 295 K, for the sum over their triangles, in our DFT code, in which at least one calculation stopped for want of memory: 61 s on 16 vCPUs (AMD EPYC).", "r²SCAN with spin–orbit coupling Fermi sheets at 295 K, for the sum over their triangles, in our DFT code (6 atoms): 93 s on 32 vCPUs (Intel Xeon)."]}